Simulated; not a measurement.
{"formula": "Sc6Ni2Si", "space_group": "Immm", "property": "Bader charges", "method": {"name": "r²SCAN, with Bader's analysis of the density", "program": "our DFT code", "known_error": "In our tests on over 100 crystals, our DFT code's and VASP's mean charges of an element differed by 0.01 e in the median, and by about 0.3 e at most, in perchlorates, where our DFT code's match a calculation with all the electrons."}, "notes": ["Sites are numbered by element in the order of the structure's list, and are given only where an element's atoms differ by 0.05 e or more.", "A Bader charge is not an oxidation state: in a salt it's usually smaller, and in an alloy it also counts how the atoms share the space.", "Our own script averages the atoms' charges, and gives any maximum of the density on a bond between two like atoms of a non-metal or metalloid to those atoms.", "Electrons between the atoms, as in an electride, count as an atom's unless the density has a maximum there."], "structure": {"cell": {"a": 8.644, "b": 8.71, "c": 9.239}, "sites": [["Sc", "8l", 0, 0.3012, 0.233], ["Sc", "8m", 0.1991, 0, 0.1723], ["Sc", "8n", 0.2868, 0.3182, 0], ["Ni", "4g", 0, 0.1531, 0], ["Ni", "4i", 0, 0, 0.3705], ["Si", "2b", 0, 0.5, 0.5], ["Si", "2d", 0.5, 0, 0.5]], "relaxed_in": "r²SCAN", "starting_structure": "a calculated one from the Alexandria database"}, "values": {"mean_charges_e": {"Sc": 1.14, "Ni": -2.2, "Si": -2.45}, "charges_of_unlike_sites_e": {"Sc1": 0.86, "Sc2": 1.25, "Sc3": 1.31, "Ni1": -2.12, "Ni2": -2.28, "Si1": -2.56, "Si2": -2.35}, "mean_basin_volumes_Å3": {"Sc": 14.8, "Ni": 25.0, "Si": 34.9}}, "ground_state": {"method": "r²SCAN", "program": "our DFT code", "energy_above_hull_meV_per_atom": 39, "magnetic_order": "none"}, "run_times": {"this_property": ["Our DFT code, r²SCAN single point with Bader charges (18 atoms, 256 k-points): 26 s on 16 vCPUs (AMD EPYC)."]}}